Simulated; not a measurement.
{"formula": "Ba3Pd4Cu4", "space_group": "I-43m", "property": "Bader charges", "method": {"name": "r²SCAN, with Bader's analysis of the density", "program": "our DFT code", "known_error": "In our tests on over 100 crystals, our DFT code's and VASP's mean charges of an element differed by 0.01 e in the median, and by about 0.3 e at most, in perchlorates, where our DFT code's match a calculation with all the electrons."}, "notes": ["A Bader charge is not an oxidation state: in a salt it's usually smaller, and in an alloy it also counts how the atoms share the space.", "Our own script averages the atoms' charges, and gives any maximum of the density on a bond between two like atoms of a non-metal or metalloid to those atoms.", "Electrons between the atoms, as in an electride, count as an atom's unless the density has a maximum there."], "structure": {"cell": {"a": 7.876}, "sites": [["Ba", "6b", 0, 0.5, 0.5], ["Pd", "8c", 0.1265, 0.1265, 0.1265], ["Cu", "8c", 0.309, 0.309, 0.309]], "relaxed_in": "r²SCAN", "starting_structure": "a calculated one from the Alexandria database"}, "values": {"mean_charges_e": {"Ba": 1.23, "Pd": -0.64, "Cu": -0.28}, "mean_basin_volumes_Å3": {"Ba": 26.8, "Pd": 21.6, "Cu": 19.3}}, "ground_state": {"method": "r²SCAN", "program": "our DFT code", "energy_above_hull_meV_per_atom": 95, "magnetic_order": "none"}, "run_times": {"this_property": ["Our DFT code, r²SCAN single point with Bader charges (11 atoms, 8×8×8 k-mesh): 24 s on 4 vCPUs (AMD EPYC)."]}}